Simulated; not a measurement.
{"formula": "CaZrSe3", "space_group": "P6_3/mmc", "property": "relaxed structure and formation energy", "method": {"name": "r²SCAN+rVV10", "program": "dft", "known_error": "On compounds with a large volume per atom in our tests, it missed measured formation enthalpies by 0.06 eV per atom and volumes by 1.7% on average. Its competing phases and elements may have used any of our builds. Put on one zero, their energies agreed within 0.13 meV per atom in nine of ten, but about one magnetic run in fifty ended in another state."}, "notes": ["A learned potential took the relaxation's first steps, and DFT finished it. No distortion of lower symmetry was looked for, except any that an order of spins or orbitals brings, so the crystal may be unstable against one.", "The hull is built from a list of measured and predicted phases of these elements, in the same method. Most of those were relaxed by a learned potential and then loosely by DFT, which in a few left the potential's cell as it was.", "In our tests the cohesive energies of 22 transition metals missed by 0.4 eV per atom on average, and a compound carries its elements' errors in proportion.", "The formation energy is relative to fcc Ca, ω-Zr (lower in r²SCAN+rVV10 than its usual form) and trigonal Se.", "Our list of phases has no other structure of this formula, so none was compared."], "caution": "Some of these results are doubtful; see the notes after them.", "structure": {"cell": {"a": 6.955, "c": 6.34}, "sites": [["Ca", "2c", "1/3", "2/3", 0.25], ["Zr", "2a", 0, 0, 0], ["Se", "6h", 0.8226, 0.6452, 0.25]], "relaxed_in": "r²SCAN+rVV10", "before_relaxation": {"source": "a guess, made by putting other elements into a known structure and scaling its cell", "space_group": "P6_3/mmc", "cell": {"a": 7.118, "c": 6.32}, "sites": [["Ca", "2c", "1/3", "2/3", 0.25], ["Zr", "2a", 0, 0, 0], ["Se", "6h", 0.8274, 0.6548, 0.25]]}}, "values": {"formation_energy_eV_per_atom": -1.509, "energy_above_hull_meV_per_atom": 367, "cohesive_energy_eV_per_atom": 4.77, "band_gap_eV": 0.0, "states_at_fermi_level_per_eV_per_atom": 0.09, "unenhanced_sommerfeld_coefficient_mJ_per_K2_per_mol_of_atoms": 0.21, "density_g_per_cm3": 4.6, "volume_Å3_per_atom": 26.56, "magnetic_order": "none", "dimensions_of_bonding": 3, "is_polar": false, "nearest_neighbours_Å": {"Zr–Se": 2.66, "Ca–Se": 3.48}, "neighbours": {"Ca": "12 Se (6 at 3.48 and 6 at 3.68 Å) [CaSe₁₂ anticuboctahedron]", "Zr": "6 Se at 2.66 Å and 2 Zr at 3.17 Å [ZrSe₆ octahedron]", "Se": "2 Zr at 2.66 Å (73° apart) and 4 Ca (2 at 3.48 and 2 at 3.68 Å)"}, "lowest_mixture_of_other_formulas": [{"formula": "ZrSe2", "space_group": "P-3m1", "share_of_atoms": 0.6, "formation_energy_eV_per_atom": -1.57, "structure_is_from": "the Materials Project"}, {"formula": "CaSe", "space_group": "Fm-3m", "share_of_atoms": 0.4, "formation_energy_eV_per_atom": -2.337, "structure_is_from": "the Materials Project"}], "energy_above_that_mixture_meV_per_atom": 367}, "notes_on_the_results": {"notes": ["The states at the Fermi level are averaged over about 0.1 eV. Its bands overlap so little that this average may be what gives it most of them, so they and the Sommerfeld coefficient are only rough.", "Through its 12 Se, Ca shares faces with 8 Ca and 6 Zr, and corners with 6 Ca and 6 Zr. Through its 6 Se, Zr shares faces with 6 Ca and 2 Zr, and corners with 6 Ca.", "No lower state came from starting with parallel spins.", "It has no gap, as the valence and conduction bands overlap, by at least 0.07 eV.", "Its bands, in r²SCAN+rVV10, touch or overlap only slightly, and that functional can close a real gap."]}, "run_times": {"relaxation_and_ground_state": ["The learned potential PET-MAD, first guess at the structure, which DFT may not use (10 atoms): 12 s on 4 vCPUs (AMD EPYC).", "r²SCAN+rVV10 single point, 5 runs (10 atoms): from 13 s (150 k-points, light settings) to 20 s (150 k-points, spin-polarised, light settings) on 4 vCPUs (AMD EPYC), summing to 88 s.", "r²SCAN+rVV10 relaxation, 2 runs (10 atoms): 9 s (392 k-points, 2 steps) and 13 s (162 k-points, 6 steps) on 16 vCPUs (AMD EPYC).", "r²SCAN+rVV10 single point with band energies, 3 runs (10 atoms, 6×6×6 k-mesh): from 7 s (bands at 35 k-points) to 13 s (bands at 256 k-points) on 16 vCPUs (AMD EPYC), summing to 31 s.", "r²SCAN+rVV10 single point with band energies (10 atoms, 6×6×6 k-mesh, bands at 31 k-points): 37 s on 4 vCPUs (AMD EPYC).", "Together these used 23 vCPU-minutes."]}}